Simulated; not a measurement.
{"formula": "Ti3V3Ir2", "space_group": "R32", "property": "relaxed structure and formation energy", "method": {"name": "r²SCAN", "program": "dft", "known_error": "On magnetic metals in our tests, it missed measured formation enthalpies by 0.08 eV per atom and volumes by 2% on average. Its competing phases and elements may have used one too. Put on one zero, their energies agreed within 0.13 meV per atom in nine of ten, but about one magnetic run in fifty ended in another state."}, "notes": ["A learned potential took the relaxation's first steps, and DFT finished it. No distortion of lower symmetry was looked for, except any that an order of spins or orbitals brings, so the crystal may be unstable against one.", "The values with spin–orbit coupling rest on a further run, with no atom moved and the spins started along c. All the others leave it out.", "The hull is built from a list of measured and predicted phases of these elements, in the same method. Most of those were relaxed by a learned potential and then loosely by DFT, which in a few left the potential's cell as it was.", "In our tests the cohesive energies of 22 transition metals missed by 0.4 eV per atom on average, and a compound carries its elements' errors in proportion.", "The states at the Fermi level are averaged over about 0.1 eV.", "The formation energy is relative to ω-Ti (lower in r²SCAN than its usual form), bcc V and fcc Ir.", "Our list of phases has no other structure of this formula, so none was compared."], "caution": "Some of these results are doubtful; see the notes after them.", "values": {"formation_energy_eV_per_atom": -0.582, "energy_above_hull_meV_per_atom": 58, "cohesive_energy_eV_per_atom": 5.87, "band_gap_eV": 0.0, "states_at_fermi_level_per_eV_per_atom": 0.75, "unenhanced_sommerfeld_coefficient_mJ_per_K2_per_mol_of_atoms": 1.77, "density_g_per_cm3": 9.72, "volume_Å3_per_atom": 14.53, "magnetic_order": "antiferromagnetic", "kind_of_order_is_decided_in_this_method": true, "net_moment_μB_per_formula_unit": 0.0, "formation_energy_with_spin_orbit_eV_per_atom": -0.59, "band_gap_with_spin_orbit_eV": 0.0, "states_at_fermi_level_with_spin_orbit_per_eV_per_atom": 0.77, "dimensions_of_bonding": 3, "is_polar": false, "nearest_neighbours_Å": {"Ti–V": 2.44, "V–Ir": 2.7}, "neighbours": {"Ti": "6 V (2 at 2.44, 2 at 2.99 and 2 at 3.00 Å), 4 Ir (2 at 2.73 and 2 at 2.74 Å) and 4 Ti (2 at 2.98 and 2 at 2.99 Å)", "V": "6 Ti (2 at 2.44, 2 at 2.99 and 2 at 3.00 Å), 4 Ir (2 at 2.70 and 2 at 2.74 Å) and 4 V (2 at 2.98 and 2 at 2.99 Å)", "Ir": "6 V (3 at 2.70 and 3 at 2.74 Å) and 6 Ti (3 at 2.73 and 3 at 2.74 Å) [icosahedron]"}, "lowest_mixture_of_other_formulas": [{"formula": "Ti2VIr", "space_group": "Fm-3m", "share_of_atoms": 0.75, "formation_energy_eV_per_atom": -0.667, "structure_is_from": "the Materials Project"}, {"formula": "V3Ir", "space_group": "Pm-3n", "share_of_atoms": 0.25, "formation_energy_eV_per_atom": -0.563, "structure_is_from": "the Materials Project"}], "energy_above_that_mixture_meV_per_atom": 58}, "structure": {"cell": {"a": 6.913, "c": 8.427}, "sites": [["Ti", "9d", 0.7511, 0, 0], ["V", "9e", 0.2498, 0, 0.5], ["Ir", "6c", 0, 0, 0.2533]], "relaxed_in": "r²SCAN", "before_relaxation": {"source": "a calculated one from the Open Quantum Materials Database", "space_group": "R32", "cell": {"a": 6.887, "c": 8.438}, "sites": [["Ti", "9d", 0.7505, 0, 0], ["V", "9e", 0.251, 0, 0.5], ["Ir", "6c", 0, 0, 0.2544]]}}, "notes_on_the_results": {"notes": ["The relaxed crystal is itself among the listed phases, one from OQMD.", "Only some starts reach its moments, and DFT often gives such a metal moments that the real one lacks, so this one's may not be real."]}, "run_times": {"relaxation_and_ground_state": ["The learned potential PET-OMat, first guess at the structure, which DFT may not use (8 atoms): 8 s on 4 vCPUs (Intel Xeon).", "r²SCAN single point, 11 runs: from 9 s (8 atoms, 108 k-points, spin-polarised) to 42 s (16 atoms, 5×5×5 k-mesh, spin-polarised, light settings) on 4 vCPUs (AMD EPYC), summing to 3.8 min.", "r²SCAN single point, 4 runs (16 atoms, spin-polarised): from 34 s (7×7×7 k-mesh) to 51 s (216 k-points, light settings) on 16 vCPUs (AMD EPYC), summing to 2.8 min.", "r²SCAN relaxation, 3 runs (5 steps): from 11 s (8 atoms, 500 k-points) to 52 s (16 atoms, 6×6×6 k-mesh, spin-polarised) on 16 vCPUs (AMD EPYC), summing to 76 s.", "r²SCAN single point with band energies (16 atoms, 7×7×7 k-mesh, bands at 111 k-points, spin-polarised): 55 s on 16 vCPUs (AMD EPYC).", "r²SCAN single point with density of states (16 atoms, 108 k-points, 864-point k-mesh for the density of states, spin-polarised): 34 s on 16 vCPUs (AMD EPYC).", "r²SCAN+SOC single point with density of states (16 atoms, 108 k-points, 864-point k-mesh for the density of states): 4.5 min on 16 vCPUs (AMD EPYC).", "Together these used 2.9 vCPU-hours."]}}